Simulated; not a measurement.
{"formula": "CaCo2O4", "space_group": "Pnma", "property": "orbital make-up of the electronic states", "method": {"name": "r²SCAN+U (U = 2.3 eV on Co), with Löwdin's projections of the states", "program": "our DFT code", "known_error": "In our tests on eleven compounds of Cr to Ni, VASP's U, which acts on other orbitals than our DFT code's, gave the d states 1 to 9 points more of the valence edge, in one made the lowest empty state another band's, and moved the d states' centre up by up to 0.4 eV and the anion's p down by up to 0.6 in the five where those were compared, while another choice of orbitals often changes a share by 10 to 60% of itself."}, "notes": ["Our DFT code projects the states on free atoms' orbitals, made orthogonal by Löwdin's method, and our own script averages over energy, so counts and shares are approximate.", "A shell's centre is the mean energy of the middle 80% of its filled states, over all its element's atoms, and its marks are the means around their 10% and 90% points. Its count includes its share of the bonds, so a formally empty shell has one too.", "What a shell has below the lowest energy that is counted, as in the 2s bands of N, O and F, is left out, so its count can be short.", "Energies are from the valence-band top, and states are counted down to −12 eV. A shell may have gaps between its marks, so its centre is a mean and needn't be a level. Weight in a distant band can pull a mark far out, and the centre too.", "The U lowers the filled states of the shell that it acts on and raises the empty ones, so these figures depend on its size.", "The shares of the highest filled and the lowest empty state are means over any states that are degenerate with them. Those within 0.3 eV can differ, since a flatter band nearby can outweigh that state.", "The rest of the states lies in shells that aren't named, such as most elements' outer s, or in no orbital, as between the atoms. Most metals' empty p shells aren't projected on, so their neighbours' counts and shares take in part of that weight.", "The empty d shell of Ca is projected on for the shares, and not for the counts.", "The d shell of Ca is wide enough to take in part of the neighbours' states, so its weight in the filled states can be too high.", "The remaining notes are on the crystal's structure and ground state.", "A real form can lie above another if it is made at high pressure or temperature. DFT can also misrank two forms, as r²SCAN puts rutile above anatase, and hcp Co above bcc.", "In a compound of low-spin Fe, Co or Ni without moments, the gap in r²SCAN+U can be too wide as well as too narrow."], "structure": {"cell": {"a": 8.787, "b": 2.898, "c": 10.268}, "sites": [["Ca", "4c", 0.2386, 0.25, 0.1638], ["Co", "4c", 0.0559, 0.25, 0.3884], ["Co", "4c", 0.0839, 0.25, 0.9024], ["O", "4c", 0.0809, 0.25, 0.5719], ["O", "4c", 0.3023, 0.25, 0.8454], ["O", "4c", 0.3861, 0.25, 0.5238], ["O", "4c", 0.4688, 0.25, 0.2878]], "relaxed_in": "r²SCAN+U (U = 2.3 eV on Co)", "starting_structure": "a calculated one from the Materials Project"}, "values": {"filled_shells": {"Co 3d": {"electrons_per_atom": 7.2, "centre_eV": -2.32, "lower_mark_eV": -5.1, "upper_mark_eV": -0.6}, "O 2p": {"electrons_per_atom": 5.1, "centre_eV": -3.39, "lower_mark_eV": -5.8, "upper_mark_eV": -0.9}}, "shares_within_0.3_eV_of_the_valence_band_top_percent": {"O 2p": 49, "Co 3d": 48, "Ca 3d": 1, "the rest": 2}, "shares_within_0.3_eV_of_the_conduction_band_bottom_percent": {"Co 3d": 75, "O 2p": 17, "Ca 3d": 1, "the rest": 7}, "shares_of_the_highest_filled_state_percent": {"O 2p": 55, "Co 3d": 44, "the rest": 1}, "shares_of_the_lowest_empty_state_percent": {"Co 3d": 78, "O 2p": 12, "Ca 3d": 1, "the rest": 10}}, "ground_state": {"method": "r²SCAN+U", "program": "our DFT code", "energy_above_hull_meV_per_atom": 39, "magnetic_order": "none"}, "notes_on_the_results": {"notes": ["The remaining notes are on the crystal's structure and ground state.", "The crystal lies 39 meV per atom above another structure of this formula, one from the Materials Project in space group Pmmn."]}, "run_times": {"this_property": ["Our DFT code, r²SCAN+U single point with density of states, 2 runs (28 atoms, 81 k-points, 798-point k-mesh for the density of states): 55 to 65 s each on 16 vCPUs (AMD EPYC).", "Of these, the runs added for the analysis of the shells (methods run: r²SCAN+U) used 15 vCPU-minutes.", "Of these, the runs added for the analysis of the band edges (methods run: r²SCAN+U) used 17 vCPU-minutes.", "A calculation may also rest on runs that weren't added for it."]}}